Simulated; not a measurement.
{"series": "Capture at the levels of F_O–Y_Zr in Hf₀.₅Zr₀.₅O₂ in hafnia's polar orthorhombic form, with Hf and Zr in alternate (001) planes", "what_changes": "the charge", "about": "These values are gathered from the members' own records, and the series may have further members that aren't given here. A pair of members is compared in the methods that have both. The methods disagree on it if two put it in opposite orders, each by more than any stated margin, and it's otherwise too close to tell if one is within that margin. Signs are counted likewise. A percentage is null where the mean size is within the margin. Agreement between methods doesn't show that they're right.", "quantities": [{"quantity": "the level above the valence band, in eV", "methods_and_checks": ["DFT, in supercells of 120 to 224 sites, with the screened hybrid HSE06, r²SCAN with 1/ε∞ of exact exchange (DD-r²SCAN), the middle-range hybrid HISS and plain r²SCAN. Each has its own band edges and its own curves, along the line between the two charges' minima. A small v is a vacancy. HSE06's levels passed their lab check, missing 55 measured ones, mostly in Si, Ge and GaN, by 0.13 eV on average (10% of the gap), while HISS's and r²SCAN's failed it. HSE06's differences within a host missed by 0.14 eV, nearly their own mean size, its only three in oxides were about 0.4 eV too shallow, and no gate oxide or silicon nitride was checked."], "members": [{"member": "(+1/0)", "note": "It lies on site 1 of O's 4 kinds (1 Hf and 2 Zr at a mean 2.11 Å in the crystal). Its own record has further notes. It's outside the gap in r²SCAN.", "HSE06": 0.49, "DD-r²SCAN": 0.86, "HISS": 0.96, "r²SCAN": -0.08}, {"member": "(-1/-2)", "note": "It lies on site 1 of O's 4 kinds (1 Hf and 2 Zr at a mean 2.11 Å in the crystal). -1 is never the stable charge. Its own record has further notes. It's outside the gap in r²SCAN.", "HSE06": 5.41, "DD-r²SCAN": 5.86, "HISS": 6.25, "r²SCAN": 4.57}], "agreement": {"margin": 0.03, "all methods": {"on_each_pair's_order": {"disagree": 0}}, "DD-r²SCAN against HSE06": {"on_each_member's_sign": {"disagree": 0}, "on_each_pair's_order": {"disagree": 0}, "mean_difference": 0.41, "mean_absolute_difference_as_percent_of_the_mean_size": 13.9, "mean_absolute_difference_in_changes_between_members_as_percent_of_their_mean_size": 1.6}, "HISS against HSE06": {"on_each_member's_sign": {"disagree": 0}, "on_each_pair's_order": {"disagree": 0}, "mean_difference": 0.655, "mean_absolute_difference_as_percent_of_the_mean_size": 22.2, "mean_absolute_difference_in_changes_between_members_as_percent_of_their_mean_size": 7.5}, "r²SCAN against HSE06": {"on_each_pair's_order": {"disagree": 0}, "mean_difference": -0.705, "mean_absolute_difference_as_percent_of_the_mean_size": 23.9, "mean_absolute_difference_in_changes_between_members_as_percent_of_their_mean_size": 5.5}}}, {"quantity": "the mean of the two charges' relaxation energies, in eV", "methods_and_checks": ["DFT, in supercells of 120 to 224 sites, with the screened hybrid HSE06, r²SCAN with 1/ε∞ of exact exchange (DD-r²SCAN), the middle-range hybrid HISS and plain r²SCAN. Each has its own band edges and its own curves, along the line between the two charges' minima. A small v is a vacancy. These missed their lab check: 20 in HSE06, mostly in GaN, were too large by 0.17 eV on average (53% of their mean), as an offset and not a factor, though changes within a host were good to 28%."], "members": [{"member": "(+1/0)", "note": "It lies on site 1 of O's 4 kinds (1 Hf and 2 Zr at a mean 2.11 Å in the crystal). Its own record has further notes. HSE06's, DD-r²SCAN's, HISS's and r²SCAN's rest on an extended curve.", "HSE06": 1.17, "DD-r²SCAN": 1.24, "HISS": 1.38}, {"member": "(-1/-2)", "note": "It lies on site 1 of O's 4 kinds (1 Hf and 2 Zr at a mean 2.11 Å in the crystal). -1 is never the stable charge. Its own record has further notes. HSE06's, DD-r²SCAN's, HISS's and r²SCAN's rest on an extended curve.", "HSE06": 0.91, "DD-r²SCAN": 0.98, "HISS": 1.17, "r²SCAN": 0.79}]}, {"quantity": "the classical barrier to capturing an electron, in eV, where the level is in the gap and the curves give one under 2.5", "methods_and_checks": ["DFT, in supercells of 120 to 224 sites, with the screened hybrid HSE06, r²SCAN with 1/ε∞ of exact exchange (DD-r²SCAN), the middle-range hybrid HISS and plain r²SCAN. Each has its own band edges and its own curves, along the line between the two charges' minima. A small v is a vacancy. These missed their lab check: half of 16 in HSE06 were 0.12 to 2.3 eV where the measured activation energy is under 0.09, so a high one doesn't show that the real capture is slow."], "members": [{"member": "(+1/0)", "note": "It lies on site 1 of O's 4 kinds (1 Hf and 2 Zr at a mean 2.11 Å in the crystal). Its own record has further notes."}, {"member": "(-1/-2)", "note": "It lies on site 1 of O's 4 kinds (1 Hf and 2 Zr at a mean 2.11 Å in the crystal). -1 is never the stable charge. Its own record has further notes.", "DD-r²SCAN": 0.06}]}]}